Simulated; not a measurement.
{"formula": "Sr2MgRh3As4", "space_group": "P-4m2", "property": "orbital make-up of the electronic states", "method": {"name": "r²SCAN, with Löwdin's projections of the states", "program": "our DFT code", "known_error": "In our tests on 61 crystals, our DFT code and VASP agreed within 0.05 eV on a centre and 1 point on a share nine times in ten, but another choice of orbitals often changes a share by 10 to 60% of itself, and typically moves a centre by 0.1 eV, or by 0.3 for an early metal's d and 0.7 for a metal's p."}, "notes": ["Our DFT code projects the states on free atoms' orbitals, made orthogonal by Löwdin's method, and our own script averages over energy, so counts and shares are approximate.", "A shell's centre is the mean energy of the middle 80% of its filled states, over all its element's atoms, and its marks are the means around their 10% and 90% points. Its count includes its share of the bonds, so a formally empty shell has one too.", "Energies are from the Fermi level, and states are counted down to −12 eV, or −17 for As 4s and As 4p. A shell may have gaps between its marks, so its centre is a mean and needn't be a level. Weight in a distant band can pull a mark far out, and the centre too.", "Densities of states are of both spins, and are converged to about 5%, except beside narrow peaks and in dips. Those at the Fermi level are averaged over about 0.1 eV, so beside a steep edge they take in its tail.", "The rest of the states lies in shells that aren't named, such as most elements' outer s, or in no orbital, as between the atoms. Most metals' empty p shells aren't projected on, so their neighbours' counts and shares take in part of that weight.", "The empty d shell of Sr is projected on for the shares, and not for the counts.", "The d shell of Sr is wide enough to take in part of the neighbours' states, so its weight at the Fermi level can be too high."], "values": {"filled_shells": {"Rh 4d": {"electrons_per_atom": 8.5, "centre_eV": -2.49, "lower_mark_eV": -4.9, "upper_mark_eV": -0.7}, "As 4s": {"electrons_per_atom": 1.7, "centre_eV": -11.44, "lower_mark_eV": -12.6, "upper_mark_eV": -7.4}, "As 4p": {"electrons_per_atom": 3.9, "centre_eV": -3.57, "lower_mark_eV": -5.7, "upper_mark_eV": -0.8}}, "states_at_the_fermi_level_per_eV_per_atom": 0.47, "mean_states_per_eV_per_atom_in_ranges_from_the_fermi_level": {"−1.5 to 0 eV": 0.73, "−0.3 to 0 eV": 0.53, "0 to 0.3 eV": 0.48, "0 to 1.5 eV": 0.33}, "shares_at_the_fermi_level_percent": {"Rh 4d": 47, "As 4p": 31, "Sr 4d": 11, "As 4s": 5, "the rest": 6}, "states_at_the_fermi_level_per_eV_per_atom_of_its_element": {"Sr 4d": 0.27, "Rh 4d": 0.74, "As 4s": 0.056, "As 4p": 0.36}}, "structure": {"cell": {"a": 4.371, "c": 10.283}, "sites": [["Sr", "2g", 0, 0.5, 0.2616], ["Mg", "1a", 0, 0, 0], ["Rh", "1b", 0.5, 0.5, 0], ["Rh", "2g", 0, 0.5, 0.6093], ["As", "1c", 0.5, 0.5, 0.5], ["As", "1d", 0, 0, 0.5], ["As", "2g", 0, 0.5, 0.8556]], "relaxed_in": "r²SCAN", "starting_structure": "a calculated one from the Alexandria database"}, "ground_state": {"method": "r²SCAN", "program": "our DFT code", "energy_above_hull_meV_per_atom": 112, "magnetic_order": "none"}, "notes_on_the_results": {"notes": ["Within 1.5 eV of the Fermi level the density of states, per eV and atom and averaged over about 0.1 eV, is highest (0.99) at −1.40 eV. It stays above half of that from −2.63 to −0.12 eV, which reaches beyond those 1.5 eV. Within 1.5 eV of the Fermi level it is lowest (0.25) at +0.95 eV."]}, "run_times": {"this_property": ["Our DFT code, r²SCAN single point with density of states, 2 runs (10 atoms, 256 k-points, 1,575-point k-mesh for the density of states): 27 to 31 s each on 16 vCPUs (AMD EPYC).", "Of these, the runs added for the analysis of the shells (methods run: r²SCAN) used 7.2 vCPU-minutes.", "Of these, the runs added for the analysis of the Fermi level (methods run: r²SCAN) used 8.3 vCPU-minutes.", "A calculation may also rest on runs that weren't added for it."]}}